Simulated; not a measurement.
{"formula": "SnMo6Se8", "space_group": "R-3", "property": "optical response and colour of a metal", "method": {"name": "r²SCAN", "program": "dft", "known_error": "In our tests on 21 metals, its reflectance near 633 nm missed the measured one by 4 percentage points in the median, but by 19 to 28 in copper, TiN and AuAl₂, and in an earlier test by 38 in VN."}, "notes": ["The spectrum is that of independent particles, without local fields or spin–orbit coupling. The free electrons' damping isn't calculated, but taken as 0.1 eV. The transitions between bands are smeared by 0.1 eV, and their lifetimes, which would smooth peaks and dips, are left out.", "A reflectance is a flat surface's at normal incidence, and the colour is that of its mirror reflection in daylight. They and ε are means over polarisations. The film is free-standing and has that mean ε, and the sunlight is AM1.5G. The sphere is far smaller than the wavelength, and a value for a range is a mean over photon energy. The dip is the lowest clear local minimum from 390 to 750 nm, and its place is only rough.", "The lowest plasmon is taken as the first energy at which ε₁ rises through zero with an ε₂ under 2, or under 5 if that zero is sharp. The strongest peak of energy loss can lie far higher. Over 8 eV ε₁ often grazes zero, so the plasmon can be many eV wide, and another zero could have counted. Its energy hasn't been tested against measurement."], "values": {"unscreened_plasma_energy_of_free_electrons_eV": 1.27, "least_unscreened_plasma_energy_over_polarisations_eV": 1.14, "polarisation_of_plasmon_and_onset": "along c", "lowest_plasmon_eV": 22.3, "interband_onset_eV": null, "reflectance_percent": {"450 nm": 44, "550 nm": 41, "633 nm": 43, "650 nm": 42}, "permittivity_at_633_nm": {"ε1": 15, "ε2": 12}, "dip_in_reflectance": {"wavelength_nm": 560, "reflectance_percent": 41}, "interband_ε2": {"0.5 eV": 9.8, "0.75 eV": 9.8, "1 eV": 5.0, "1.25 eV": 4.5, "1.5 eV": 12, "2 eV": 12, "3 eV": 16, "5 eV": 12}, "colour_CIELAB": {"L*": 70, "a*": 2, "b*": -3, "C*": 3}, "sunlight_absorbed_by_an_opaque_piece_percent": 58, "daylight_through_a_10_nm_film_percent": 31, "width_of_hyperbolic_range_eV": 0.0, "absorption_of_a_small_sphere_in_water_um2_per_um3": {"400 to 700 nm": 7.4, "700 to 1350 nm": 2.4}, "mean_interband_ε2_from_800_to_2500_nm": 7.4}, "structure": {"cell": {"a": 9.626, "c": 11.942}, "sites": [["Sn", "3a", 0, 0, 0], ["Mo", "18f", 0.0144, 0.1664, 0.4074], ["Se", "6c", 0, 0, 0.2406], ["Se", "18f", 0.0031, 0.3725, 0.2512]], "relaxed_in": "r²SCAN", "starting_structure": "a calculated one from the Materials Project"}, "ground_state": {"method": "r²SCAN", "program": "dft", "energy_above_hull_meV_per_atom": 28, "magnetic_order": "none"}, "notes_on_the_results": {"notes": ["The free electrons' plasma energy is 1.27 eV (1.1 across c and 1.5 along c). The plasmon is given for light polarised along c, where the crystal conducts best. That polarisation's ε₁ first rises through zero at 0.46 eV, but with an ε₂ of 9.6 that is too damped to count as a plasmon. The lowest zero that is sharp, or has little loss, is the plasmon at 22.30 eV.", "Up to 8 eV, the mean ε₂ of the transitions between bands has a local peak of 19 at 3.5 eV. For light polarised along c, the ε₂ of the transitions between bands is already over 1 at 0.3 eV, the lowest energy that is looked at, so no onset is given. A clear window, in which it stays under 1 just above the plasmon, is looked for only where the plasmon lies under 5 eV.", "At 633 nm, depending on the polarisation, it reflects 42% across c and 45% along c, a contrast of 3 points.", "The absorption of a small sphere of it in water has no strong, clear peak between 0.5 and 5 eV, but rises to 44 μm² per μm³ by 5 eV. The sphere's plasmon needs ε₁ near −3.5 and a small ε₂.", "From 3.75 eV to 4.48 eV, ε₁ is negative for one polarisation and positive for another. But to count as hyperbolic it has to be larger in size than ε₂ in both, and no such range is 0.05 eV wide. Within that stretch it comes nearest at 4.02 eV, where ε is 2.9 + 17i across c and −2.8 + 17i along c.", "The remaining notes are on the crystal's structure and ground state.", "The ground state's Fermi level lies about 0.3 eV below a gap of about 0.9 eV, with 2 holes between them for every 15 atoms."]}, "run_times": {"this_property": ["r²SCAN single point with independent-particle optics (15 atoms, 196 k-points, 121 empty bands): 97 min on 16 vCPUs (AMD EPYC)."]}}